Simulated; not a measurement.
{"material": "ZrSi on InAlAs₂(110)", "family": "semiconductors under one contact", "design": {"semiconductor": "InAlAs2", "face": "(110)", "contact": "ZrSi"}, "name": "ZrSi on InAlAs₂(110)", "semiconductor": "InAlAs2", "semiconductor_face": "(110)", "contact": "ZrSi", "contact_structure": "FeB type", "contact_space_group": "Pnma", "spin": "none, so any magnetic order is left out", "terminating_element": null, "segregated_element": null, "method": "Periodic cells of alternating semiconductor and contact, each with two interfaces and its own orientation of the contact, which takes the strain. The learned potential PET-MAD chose each cell's endings and arrangement. Our DFT code then relaxed all but the semiconductor's middle in r²SCAN (PAW, 480 eV). A barrier joins r²SCAN's Fermi level to the bulk's HSE06 band edges through the electrostatic potential in that middle, with spin–orbit coupling in the valence edge. It and the interface energy are means of the cell's two interfaces. The interface energy is against the bulk semiconductor and the strained contact, whose strain energy is the learned potential's, at the chemical potentials given, which are in the middle of any range that is left free, and against the pure element for any added atoms. That with no reservoir has each cell at the potentials that favour it least, of those that the two crystals allow with the difference between the two mixed elements held as given. A relaxation has settled once its forces are under 0.12 eV/Å and the next step promises under 0.03 eV, or once they are under 0.35 eV/Å and two steps have gained under 0.03 eV.", "check_against_measurements": {"summary": "The calculated electron barriers were compared with 84 published values, for cleanly laid metals and a few silicides on 16 semiconductors, and their difference between two semiconductors under one contact was 0.42 eV off (root mean square), or 0.38 eV without two partly finished cases. Diamond, SiC, GaN and ZnO were then set aside, as their barriers had been 0.6 to 1.2 eV off in separate checks of changing the contact, and on the other eleven it was 0.30 eV off, against 0.58 eV for predicting none, with barriers that were 0.16 eV too low on average, and nearly 0.4 eV on ZnS, ZnTe and CdTe. The difference between two contacts on one III–V crystal was worse than predicting none, and so was that between two nitrides or other such compounds on Si or Ge. On Ge, counting a later comparison, six of the seven contacts that were calculated under 0.35 eV measure 0.49 to 0.60. The ordered alloys, InAs, GaSb, AlSb, AlP, BP, BAs, BeTe, CdSe, the polar faces of CdS, compound contacts on any of these but Si and Ge, hole barriers, interface energies and the effect of changing the face are unchecked.", "properties": {"electron barrier": {"bar": "missed, with an error in a change of 0.42 eV, against a bar of 0.40 and 1.50 for predicting no change, once two partly finished cases are counted", "least_change_taken_as_resolved": "0.45 eV"}}, "failed": {"a barrier's change between two contacts on one III–V crystal": "an error in a change of 0.22 eV, against a bar of 0.40 and 0.17 for predicting no change", "a barrier's change between two nitrides or other such compounds on Si or Ge": "an error in a change of 0.36 eV, against a bar of 0.40 and 0.26 for predicting no change"}}, "notes": ["arsenic's chemical potential is against its layers as r²SCAN relaxed them, which lie much further apart than in grey arsenic", "every interface is clean and at 0 K; the search lets the outer 3 to 4 Å of each crystal mix, which for a reactive metal can take up most or all of the contact, as that may be only 11 Å thick", "the search is short and can miss the lowest arrangement, and the barriers have no image lowering or band bending", "the k-mesh is shifted to leave out the zone's centre, so states at a band's very edge aren't sampled; a negative barrier means that the Fermi level lies in the band, and its size is rough", "VASP supplied the band edges' small steps from the k-mesh to the true extrema, and the spin–orbit shift", "the two mixed elements' chemical potentials differ as the energies of formation of InAs and AlAs do, or as nearly as the contact allows", "InAlAs₂ is an ordered crystal, which stands for the alloy with equal parts"], "caution": "Some of these results are doubtful; see the notes after them.", "electron_barrier_eV": 0.43, "hole_barrier_eV": 0.93, "hse06_band_gap_eV": 1.36, "interface_energy_J_per_m2": 0.87, "interface_energy_with_no_reservoir_J_per_m2": 1.63, "values_are": "means over the cells", "cells_without_a_result": 0, "barrier_standard_error_eV": 0.08, "barrier_standard_error_is": "from the 0.14 eV by which such a contact's cells usually scatter", "chemical_potentials_against_the_elements_eV": {"In": -0.37, "Al": -0.85, "As": -0.37, "Zr": -0.99, "Si": -0.99}, "cells": [{"contact_face": "(100)", "contact_strains_percent": [-4.1, -4.9], "area_angstrom2": 73.6, "formula": "Al19As42In20Si24Zr34", "electron_barrier_eV": 0.44, "hole_barrier_eV": 0.92, "interface_energy_J_per_m2": 0.83, "k_mesh": [4, 4, 1], "largest_force_eV_per_angstrom": 0.097, "relaxation_settled": true, "thickest_mixed_layer_angstrom": 1.9, "contact_atoms": 58, "contact_atoms_over_3.6_angstrom_from_the_semiconductors": 40, "structure_from_the_learned_potential": {"lattice_angstrom": [[4.156, 5.901, 0.0], [-8.311, 5.901, 0.0], [-0.143, 0.889, 41.207]], "species": ["Si", "Si", "Si", "Si", "Si", "Si", "Si", "Si", "Zr", "Zr", "Zr", "Zr", "Zr", "Zr", "Zr", "Zr", "As", "As", "In", "Al", "As", "As", "In", "As", "Al", "Al", "As", "In", "In", "As", "As", "As", "In", "Al", "Al", "Al", "As", "As", "As", "As", "As", "As", "In", "In", "In", "Al", "As", "Al", "As", "Al", "As", "As", "As", "As", "In", "In", "In", "Al", "As", "Al", "As", "Al", "As", "As", "As", "As", "In", "In", "In", "Al", "As", "Al", "As", "Al", "As", "As", "As", "As", "In", "In", "In", "Al", "Al", "Al", "As", "As", "As", "As", "As", "In", "In", "In", "Zr", "Zr", "Al", "As", "As", "As", "As", "Zr", "Zr", "Zr", "Zr", "Zr", "Zr", "Zr", "Zr", "Si", "Si", "Si", "Si", "Si", "Si", "Si", "Si", "Zr", "Zr", "Zr", "Zr", "Zr", "Zr", "Zr", "Zr", "Si", "Si", "Si", "Si", "Si", "Si", "Si", "Si", "Zr", "Zr", "Zr", "Zr", "Zr", "Zr", "Zr", "Zr"], "cartesian_positions_angstrom": [[-1.332, 8.479, -17.143], [2.818, 5.522, -17.119], [-3.423, 5.494, -17.127], [0.709, 2.562, -17.104], [-3.506, 7.802, -16.559], [-5.623, 4.855, -16.523], [-1.493, 1.881, -16.485], [0.628, 4.836, -16.462], [-5.487, 9.234, -15.656], [-1.36, 6.309, -15.63], [-7.589, 6.292, -15.572], [-3.5, 3.302, -15.507], [-4.447, 6.292, -14.582], [-2.425, 9.196, -14.486], [-0.461, 3.246, -14.46], [1.804, 6.206, -14.389], [-2.277, 4.876, -13.57], [-4.384, 10.65, -13.483], [-6.313, 8.346, -13.085], [-0.202, 7.578, -12.995], [-4.605, 4.162, -12.831], [-1.574, 1.823, -12.066], [0.262, 4.914, -11.964], [-2.406, 7.698, -11.849], [-4.186, 11.848, -11.324], [-3.958, 5.888, -11.131], [-6.13, 7.002, -10.967], [-2.018, 2.819, -9.559], [-2.125, 8.955, -9.512], [-0.025, 4.529, -9.351], [-4.243, 10.491, -9.29], [-4.041, 4.442, -9.199], [-6.266, 8.874, -9.132], [-0.021, 5.94, -7.28], [-4.173, 11.812, -7.228], [-4.078, 5.902, -7.217], [-2.07, 7.325, -7.378], [2.08, 7.255, -7.35], [-6.21, 7.174, -7.183], [-4.156, 4.554, -5.194], [-4.156, 10.455, -5.194], [0.0, 4.554, -5.194], [-2.078, 8.852, -5.194], [2.078, 2.951, -5.194], [-2.078, 2.951, -5.194], [-4.156, 5.901, -3.117], [-2.078, 7.249, -3.117], [4.156, 5.901, -3.117], [-6.233, 7.249, -3.117], [0.0, 5.901, -3.117], [2.078, 7.249, -3.117], [-4.156, 4.554, -1.039], [-4.156, 10.455, -1.039], [0.0, 4.554, -1.039], [-2.078, 8.852, -1.039], [2.078, 2.951, -1.039], [-2.078, 2.951, -1.039], [-4.156, 5.901, 1.039], [-2.078, 7.249, 1.039], [4.156, 5.901, 1.039], [-6.233, 7.249, 1.039], [0.0, 5.901, 1.039], [2.078, 7.249, 1.039], [-4.156, 4.554, 3.117], [-4.156, 10.455, 3.117], [0.0, 4.554, 3.117], [-2.078, 8.852, 3.117], [-6.233, 8.852, 3.117], [-2.078, 2.951, 3.117], [-4.156, 5.901, 5.194], [-2.078, 7.249, 5.194], [4.156, 5.901, 5.194], [-6.233, 7.249, 5.194], [0.0, 5.901, 5.194], [2.078, 7.249, 5.194], [-4.166, 10.354, 7.137], [-4.158, 4.519, 7.279], [0.017, 4.586, 7.297], [-2.042, 2.967, 7.28], [-2.069, 8.805, 7.307], [-6.277, 8.81, 7.323], [-4.164, 11.74, 9.108], [-4.289, 5.946, 9.266], [0.057, 5.849, 9.418], [2.112, 7.272, 9.367], [-6.347, 7.305, 9.482], [-2.066, 7.164, 9.516], [-4.453, 10.126, 10.861], [-4.676, 4.967, 11.504], [-1.128, 2.484, 11.606], [0.854, 4.655, 11.816], [-2.236, 8.859, 11.739], [-5.202, 7.624, 12.018], [-2.263, 5.734, 12.054], [3.447, 5.749, 12.725], [-2.612, 3.498, 13.721], [-0.416, 6.495, 13.773], [-6.785, 6.447, 13.77], [-4.689, 9.357, 13.957], [-4.646, 5.021, 14.547], [-2.621, 7.838, 14.658], [-0.534, 2.038, 14.688], [1.572, 4.976, 14.803], [-1.554, 4.976, 15.765], [0.536, 7.944, 15.77], [-3.628, 10.888, 15.799], [-5.753, 7.887, 15.858], [-1.48, 9.35, 16.636], [-3.57, 6.375, 16.693], [0.579, 3.444, 16.737], [2.685, 6.416, 16.743], [-3.652, 8.666, 17.343], [-1.591, 2.794, 17.36], [0.493, 5.738, 17.359], [-5.738, 5.706, 17.363], [-3.612, 4.211, 18.369], [0.552, 1.263, 18.388], [-1.53, 7.168, 18.356], [2.629, 4.215, 18.372], [-4.643, 7.16, 19.379], [-0.486, 4.214, 19.393], [-2.565, 10.108, 19.38], [1.592, 7.168, 19.392], [-2.635, 5.738, 20.414], [1.518, 2.793, 20.43], [-0.561, 8.684, 20.416], [3.592, 5.737, 20.429], [-6.671, 6.393, 20.998], [-2.52, 3.443, 21.01], [-4.59, 9.338, 20.999], [-0.436, 6.386, 21.009], [-4.665, 4.967, 22.032], [-0.512, 2.017, 22.046], [-2.584, 7.911, 22.039], [1.568, 4.963, 22.065], [-5.705, 7.918, 23.053], [-1.55, 4.961, 23.067], [-3.627, 10.877, 23.043], [0.527, 7.907, 23.052]]}, "structure_relaxed_in_r2scan": {"lattice_angstrom": [[4.156, 5.901, 0.0], [-8.311, 5.901, 0.0], [-0.15, 0.889, 41.196]], "species": ["Si", "Si", "Si", "Si", "Si", "Si", "Si", "Si", "Zr", "Zr", "Zr", "Zr", "Zr", "Zr", "Zr", "Zr", "As", "As", "In", "Al", "As", "As", "In", "As", "Al", "Al", "As", "In", "In", "As", "As", "As", "In", "Al", "Al", "Al", "As", "As", "As", "As", "As", "As", "In", "In", "In", "Al", "As", "Al", "As", "Al", "As", "As", "As", "As", "In", "In", "In", "Al", "As", "Al", "As", "Al", "As", "As", "As", "As", "In", "In", "In", "Al", "As", "Al", "As", "Al", "As", "As", "As", "As", "In", "In", "In", "Al", "Al", "Al", "As", "As", "As", "As", "As", "In", "In", "In", "Zr", "Zr", "Al", "As", "As", "As", "As", "Zr", "Zr", "Zr", "Zr", "Zr", "Zr", "Zr", "Zr", "Si", "Si", "Si", "Si", "Si", "Si", "Si", "Si", "Zr", "Zr", "Zr", "Zr", "Zr", "Zr", "Zr", "Zr", "Si", "Si", "Si", "Si", "Si", "Si", "Si", "Si", "Zr", "Zr", "Zr", "Zr", "Zr", "Zr", "Zr", "Zr"], "cartesian_positions_angstrom": [[-1.338, 8.464, -17.133], [2.817, 5.517, -17.129], [-3.443, 5.475, -17.132], [0.704, 2.556, -17.116], [-3.518, 7.789, -16.552], [-5.647, 4.844, -16.514], [-1.509, 1.882, -16.464], [0.614, 4.829, -16.451], [-5.512, 9.235, -15.663], [-1.408, 6.301, -15.622], [-7.62, 6.302, -15.556], [-3.532, 3.307, -15.485], [-4.487, 6.281, -14.608], [-2.455, 9.175, -14.499], [-0.466, 3.24, -14.458], [1.76, 6.227, -14.398], [-2.262, 4.891, -13.572], [-4.429, 10.653, -13.486], [-6.34, 8.319, -13.104], [-0.155, 7.615, -12.908], [-4.638, 4.186, -12.853], [-1.513, 1.863, -12.048], [0.274, 4.94, -11.978], [-2.411, 7.696, -11.843], [-4.172, 11.855, -11.34], [-3.955, 5.881, -11.154], [-6.111, 7.002, -10.969], [-2.006, 2.816, -9.558], [-2.101, 8.945, -9.521], [-0.021, 4.537, -9.353], [-4.222, 10.488, -9.292], [-4.031, 4.45, -9.201], [-6.262, 8.877, -9.151], [-0.012, 5.931, -7.29], [-4.17, 11.815, -7.237], [-4.081, 5.907, -7.23], [-2.062, 7.328, -7.368], [2.082, 7.261, -7.333], [-6.208, 7.188, -7.183], [-4.156, 4.554, -5.194], [-4.156, 10.455, -5.194], [0.0, 4.554, -5.194], [-2.078, 8.852, -5.194], [2.078, 2.951, -5.194], [-2.078, 2.951, -5.194], [-4.156, 5.901, -3.117], [-2.078, 7.249, -3.117], [4.156, 5.901, -3.117], [-6.233, 7.249, -3.117], [0.0, 5.901, -3.117], [2.078, 7.249, -3.117], [-4.156, 4.554, -1.039], [-4.156, 10.455, -1.039], [0.0, 4.554, -1.039], [-2.078, 8.852, -1.039], [2.078, 2.951, -1.039], [-2.078, 2.951, -1.039], [-4.156, 5.901, 1.039], [-2.078, 7.249, 1.039], [4.156, 5.901, 1.039], [-6.233, 7.249, 1.039], [0.0, 5.901, 1.039], [2.078, 7.249, 1.039], [-4.156, 4.554, 3.117], [-4.156, 10.455, 3.117], [0.0, 4.554, 3.117], [-2.078, 8.852, 3.117], [-6.233, 8.852, 3.117], [-2.078, 2.951, 3.117], [-4.156, 5.901, 5.194], [-2.078, 7.249, 5.194], [4.156, 5.901, 5.194], [-6.233, 7.249, 5.194], [0.0, 5.901, 5.194], [2.078, 7.249, 5.194], [-4.128, 10.349, 7.122], [-4.131, 4.523, 7.26], [0.063, 4.619, 7.287], [-1.996, 3.001, 7.273], [-2.037, 8.787, 7.338], [-6.253, 8.831, 7.31], [-4.128, 11.741, 9.098], [-4.213, 5.953, 9.261], [0.17, 5.892, 9.429], [2.203, 7.336, 9.353], [-6.287, 7.288, 9.417], [-1.973, 7.166, 9.534], [-4.516, 10.121, 10.842], [-4.761, 4.989, 11.48], [-1.03, 2.403, 11.671], [0.875, 4.637, 11.78], [-2.293, 8.867, 11.785], [-5.274, 7.629, 12.01], [-2.405, 5.787, 12.1], [3.451, 5.682, 12.764], [-2.582, 3.481, 13.712], [-0.42, 6.449, 13.738], [-6.794, 6.41, 13.788], [-4.71, 9.319, 13.937], [-4.658, 4.996, 14.567], [-2.626, 7.834, 14.648], [-0.562, 2.003, 14.717], [1.554, 4.976, 14.808], [-1.576, 4.978, 15.762], [0.524, 7.912, 15.77], [-3.671, 10.867, 15.811], [-5.769, 7.884, 15.86], [-1.494, 9.337, 16.633], [-3.593, 6.376, 16.692], [0.559, 3.439, 16.73], [2.65, 6.4, 16.762], [-3.679, 8.669, 17.368], [-1.62, 2.796, 17.365], [0.458, 5.735, 17.375], [-5.771, 5.698, 17.38], [-3.639, 4.209, 18.364], [0.523, 1.266, 18.374], [-1.552, 7.172, 18.354], [2.604, 4.205, 18.374], [-4.675, 7.163, 19.401], [-0.515, 4.217, 19.413], [-2.596, 10.106, 19.408], [1.56, 7.169, 19.404], [-2.662, 5.741, 20.406], [1.491, 2.793, 20.43], [-0.59, 8.686, 20.413], [3.566, 5.74, 20.42], [-6.686, 6.384, 21.015], [-2.533, 3.437, 21.02], [-4.606, 9.33, 21.019], [-0.45, 6.38, 21.022], [-4.679, 4.952, 22.028], [-0.528, 2.011, 22.04], [-2.596, 7.898, 22.038], [1.554, 4.961, 22.055], [-5.716, 7.905, 23.071], [-1.57, 4.958, 23.077], [-3.635, 10.865, 23.06], [0.522, 7.9, 23.064]]}}, {"contact_face": "(010)", "contact_strains_percent": [3.0, -4.1], "area_angstrom2": 73.6, "formula": "Al15As35In15Si26Zr28", "electron_barrier_eV": 0.46, "hole_barrier_eV": 0.9, "interface_energy_J_per_m2": 0.89, "k_mesh": [4, 4, 1], "largest_force_eV_per_angstrom": 0.076, "relaxation_settled": true, "thickest_mixed_layer_angstrom": 0.1, "contact_atoms": 54, "contact_atoms_over_3.6_angstrom_from_the_semiconductors": 32, "structure_from_the_learned_potential": {"lattice_angstrom": [[4.156, 5.901, 0.0], [-8.311, 5.901, 0.0], [-2.171, 5.451, 35.313]], "species": ["Zr", "Zr", "Si", "Zr", "Zr", "Si", "Si", "Si", "Si", "Si", "Zr", "Si", "Zr", "Zr", "Zr", "As", "As", "As", "In", "As", "As", "In", "In", "Al", "Al", "Al", "As", "As", "As", "As", "As", "As", "In", "In", "In", "Al", "As", "Al", "As", "Al", "As", "As", "As", "As", "In", "In", "In", "Al", "As", "Al", "As", "Al", "As", "As", "As", "As", "In", "In", "In", "Al", "As", "Al", "As", "Al", "As", "As", "As", "As", "In", "In", "In", "Al", "Al", "Al", "As", "As", "As", "As", "As", "As", "Zr", "Zr", "Si", "Si", "Zr", "Zr", "Si", "Zr", "Zr", "Si", "Si", "Zr", "Si", "Si", "Zr", "Si", "Si", "Si", "Si", "Zr", "Zr", "Zr", "Zr", "Zr", "Zr", "Si", "Si", "Zr", "Zr", "Si", "Si", "Si", "Si", "Si", "Si", "Zr", "Zr", "Zr", "Zr"], "cartesian_positions_angstrom": [[-3.162, 9.47, -13.921], [-6.254, 7.279, -13.902], [-0.556, 1.962, -13.864], [-2.085, 4.329, -13.84], [1.007, 6.531, -13.828], [-1.734, 7.232, -13.836], [-4.688, 4.949, -13.853], [2.426, 4.267, -13.828], [-6.181, 5.107, -12.062], [-4.974, 9.013, -11.964], [0.528, 3.619, -11.932], [-1.957, 2.267, -11.954], [3.73, 5.882, -11.918], [-0.435, 8.884, -11.938], [-3.664, 6.562, -11.872], [-0.924, 6.028, -11.855], [-6.33, 7.266, -10.943], [-4.069, 4.678, -9.615], [-2.329, 8.722, -9.611], [0.047, 4.592, -9.339], [-4.102, 10.696, -9.338], [-2.061, 2.986, -9.343], [-6.111, 9.137, -8.848], [-4.088, 5.805, -7.344], [-0.043, 5.94, -7.265], [-4.152, 11.856, -7.215], [-2.1, 7.293, -7.346], [2.057, 7.261, -7.296], [-6.163, 7.165, -7.189], [-4.156, 4.554, -5.194], [-4.156, 10.455, -5.194], [0.0, 4.554, -5.194], [-2.078, 8.852, -5.194], [2.078, 2.951, -5.194], [-2.078, 2.951, -5.194], [-4.156, 5.901, -3.117], [-2.078, 7.249, -3.117], [4.156, 5.901, -3.117], [-6.233, 7.249, -3.117], [0.0, 5.901, -3.117], [2.078, 7.249, -3.117], [-4.156, 4.554, -1.039], [-4.156, 10.455, -1.039], [0.0, 4.554, -1.039], [-2.078, 8.852, -1.039], [2.078, 2.951, -1.039], [-2.078, 2.951, -1.039], [-4.156, 5.901, 1.039], [-2.078, 7.249, 1.039], [4.156, 5.901, 1.039], [-6.233, 7.249, 1.039], [0.0, 5.901, 1.039], [2.078, 7.249, 1.039], [-4.156, 4.554, 3.117], [-4.156, 10.455, 3.117], [0.0, 4.554, 3.117], [-2.078, 8.852, 3.117], [-6.233, 8.852, 3.117], [-2.078, 2.951, 3.117], [-4.156, 5.901, 5.194], [-2.078, 7.249, 5.194], [4.156, 5.901, 5.194], [-6.233, 7.249, 5.194], [0.0, 5.901, 5.194], [2.078, 7.249, 5.194], [-4.141, 10.364, 7.193], [-4.144, 4.594, 7.223], [-0.01, 4.528, 7.296], [-6.255, 8.815, 7.306], [-2.027, 8.812, 7.319], [-2.089, 2.932, 7.343], [-4.08, 11.767, 9.171], [-4.117, 6.081, 9.237], [-0.008, 5.884, 9.34], [2.136, 7.147, 9.482], [-6.26, 7.317, 9.484], [-1.983, 7.342, 9.621], [-3.931, 3.828, 10.254], [-4.347, 9.858, 10.934], [-0.018, 4.797, 11.671], [-1.731, 9.034, 11.966], [-2.655, 5.455, 11.987], [-7.148, 5.632, 12.025], [-3.04, 2.586, 12.044], [1.547, 2.506, 12.044], [2.51, 6.13, 12.027], [-4.216, 7.599, 12.118], [-0.116, 6.811, 13.855], [-1.132, 3.195, 13.86], [0.245, 0.879, 13.906], [-3.916, 3.811, 13.896], [-4.282, 9.77, 13.947], [-2.736, 7.42, 13.941], [1.445, 4.484, 13.975], [-5.343, 6.064, 14.0], [-4.219, 7.776, 15.835], [-0.057, 4.836, 15.789], [-7.247, 5.479, 15.836], [-3.068, 2.543, 15.758], [-2.668, 5.42, 15.802], [1.476, 2.473, 15.821], [-1.643, 9.106, 15.818], [2.521, 6.177, 15.816], [-5.328, 6.085, 17.706], [-1.168, 3.141, 17.666], [-3.891, 3.813, 17.67], [0.268, 0.872, 17.706], [-4.28, 9.776, 17.716], [-0.123, 6.826, 17.662], [-2.74, 7.419, 17.699], [1.418, 4.475, 17.687], [-4.216, 7.772, 19.587], [-0.056, 4.825, 19.549], [-7.225, 5.493, 19.595], [-3.08, 2.535, 19.542], [-2.681, 5.414, 19.564], [1.49, 2.476, 19.582], [-1.636, 9.119, 19.574], [2.522, 6.165, 19.566]]}, "structure_relaxed_in_r2scan": {"lattice_angstrom": [[4.156, 5.901, 0.0], [-8.311, 5.901, 0.0], [-2.173, 5.452, 35.412]], "species": ["Zr", "Zr", "Si", "Zr", "Zr", "Si", "Si", "Si", "Si", "Si", "Zr", "Si", "Zr", "Zr", "Zr", "As", "As", "As", "In", "As", "As", "In", "In", "Al", "Al", "Al", "As", "As", "As", "As", "As", "As", "In", "In", "In", "Al", "As", "Al", "As", "Al", "As", "As", "As", "As", "In", "In", "In", "Al", "As", "Al", "As", "Al", "As", "As", "As", "As", "In", "In", "In", "Al", "As", "Al", "As", "Al", "As", "As", "As", "As", "In", "In", "In", "Al", "Al", "Al", "As", "As", "As", "As", "As", "As", "Zr", "Zr", "Si", "Si", "Zr", "Zr", "Si", "Zr", "Zr", "Si", "Si", "Zr", "Si", "Si", "Zr", "Si", "Si", "Si", "Si", "Zr", "Zr", "Zr", "Zr", "Zr", "Zr", "Si", "Si", "Zr", "Zr", "Si", "Si", "Si", "Si", "Si", "Si", "Zr", "Zr", "Zr", "Zr"], "cartesian_positions_angstrom": [[-3.144, 9.517, -13.942], [-6.247, 7.294, -13.906], [-0.557, 1.946, -13.893], [-2.077, 4.335, -13.872], [0.988, 6.549, -13.869], [-1.758, 7.234, -13.865], [-4.675, 4.946, -13.88], [2.409, 4.272, -13.858], [-6.148, 5.126, -12.051], [-4.967, 8.963, -12.01], [0.53, 3.591, -11.932], [-1.976, 2.254, -11.972], [3.697, 5.858, -11.932], [-0.478, 8.859, -11.947], [-3.675, 6.55, -11.844], [-0.929, 6.006, -11.917], [-6.407, 7.236, -10.94], [-4.07, 4.689, -9.572], [-2.318, 8.766, -9.612], [0.06, 4.63, -9.354], [-4.151, 10.688, -9.331], [-2.045, 3.025, -9.352], [-6.145, 9.127, -8.824], [-4.067, 5.819, -7.331], [-0.031, 5.949, -7.266], [-4.154, 11.856, -7.219], [-2.089, 7.312, -7.337], [2.07, 7.276, -7.301], [-6.164, 7.152, -7.169], [-4.156, 4.554, -5.194], [-4.156, 10.455, -5.194], [0.0, 4.554, -5.194], [-2.078, 8.852, -5.194], [2.078, 2.951, -5.194], [-2.078, 2.951, -5.194], [-4.156, 5.901, -3.117], [-2.078, 7.249, -3.117], [4.156, 5.901, -3.117], [-6.233, 7.249, -3.117], [0.0, 5.901, -3.117], [2.078, 7.249, -3.117], [-4.156, 4.554, -1.039], [-4.156, 10.455, -1.039], [0.0, 4.554, -1.039], [-2.078, 8.852, -1.039], [2.078, 2.951, -1.039], [-2.078, 2.951, -1.039], [-4.156, 5.901, 1.039], [-2.078, 7.249, 1.039], [4.156, 5.901, 1.039], [-6.233, 7.249, 1.039], [0.0, 5.901, 1.039], [2.078, 7.249, 1.039], [-4.156, 4.554, 3.117], [-4.156, 10.455, 3.117], [0.0, 4.554, 3.117], [-2.078, 8.852, 3.117], [-6.233, 8.852, 3.117], [-2.078, 2.951, 3.117], [-4.156, 5.901, 5.194], [-2.078, 7.249, 5.194], [4.156, 5.901, 5.194], [-6.233, 7.249, 5.194], [0.0, 5.901, 5.194], [2.078, 7.249, 5.194], [-4.132, 10.352, 7.181], [-4.141, 4.612, 7.242], [-0.007, 4.516, 7.275], [-6.245, 8.814, 7.302], [-2.006, 8.815, 7.315], [-2.099, 2.935, 7.331], [-4.096, 11.739, 9.186], [-4.133, 6.103, 9.294], [-0.011, 5.872, 9.328], [2.138, 7.127, 9.439], [-6.303, 7.305, 9.453], [-1.973, 7.348, 9.572], [-3.897, 3.794, 10.212], [-4.352, 9.806, 10.955], [-0.011, 4.809, 11.694], [-1.73, 9.038, 11.933], [-2.659, 5.455, 11.968], [-7.115, 5.619, 12.021], [-3.018, 2.578, 12.022], [1.533, 2.499, 12.038], [2.543, 6.111, 11.996], [-4.211, 7.589, 12.082], [-0.102, 6.825, 13.841], [-1.139, 3.21, 13.852], [0.248, 0.893, 13.897], [-3.926, 3.819, 13.89], [-4.265, 9.808, 13.919], [-2.722, 7.422, 13.917], [1.452, 4.462, 13.978], [-5.337, 6.087, 13.978], [-4.21, 7.794, 15.845], [-0.046, 4.851, 15.792], [-7.221, 5.481, 15.839], [-3.048, 2.543, 15.771], [-2.677, 5.432, 15.797], [1.466, 2.466, 15.831], [-1.636, 9.085, 15.817], [2.534, 6.161, 15.82], [-5.325, 6.106, 17.735], [-1.165, 3.169, 17.678], [-3.897, 3.819, 17.705], [0.254, 0.879, 17.736], [-4.269, 9.786, 17.724], [-0.104, 6.842, 17.684], [-2.726, 7.413, 17.726], [1.431, 4.474, 17.717], [-4.214, 7.786, 19.635], [-0.048, 4.851, 19.59], [-7.22, 5.487, 19.625], [-3.061, 2.534, 19.601], [-2.691, 5.411, 19.623], [1.473, 2.48, 19.651], [-1.631, 9.1, 19.632], [2.522, 6.148, 19.632]]}}, {"contact_face": "(101)", "contact_strains_percent": [3.7, -5.5], "area_angstrom2": 98.1, "formula": "Al24As52In27Si36Zr44", "electron_barrier_eV": 0.4, "hole_barrier_eV": 0.96, "interface_energy_J_per_m2": 0.89, "rough_electron_barriers_at_the_semiconductors_upper_and_lower_faces_from_the_field_in_its_middle_eV": [0.46, 0.33], "k_mesh": [4, 2, 1], "largest_force_eV_per_angstrom": 0.07, "relaxation_settled": true, "thickest_mixed_layer_angstrom": 1.1, "contact_atoms": 80, "contact_atoms_over_3.6_angstrom_from_the_semiconductors": 53, "structure_from_the_learned_potential": {"lattice_angstrom": [[8.311, 0.0, 0.0], [0.0, 11.803, 0.0], [-0.587, 3.395, 41.082]], "species": ["Zr", "Zr", "Zr", "Si", "Si", "Si", "Si", "Si", "Si", "Si", "Si", "Si", "Si", "Si", "Si", "Zr", "Zr", "Zr", "Zr", "Zr", "Zr", "Zr", "Zr", "In", "Zr", "Zr", "As", "In", "As", "As", "As", "In", "In", "Al", "As", "As", "Al", "Al", "As", "Al", "As", "As", "As", "As", "As", "In", "In", "In", "In", "Al", "Al", "Al", "Al", "As", "As", "As", "As", "As", "As", "As", "As", "In", "In", "In", "In", "Al", "As", "Al", "As", "Al", "As", "Al", "As", "As", "As", "As", "As", "In", "In", "In", "In", "Al", "As", "Al", "As", "Al", "As", "Al", "As", "As", "As", "As", "As", "In", "In", "In", "In", "Al", "As", "Al", "As", "Al", "As", "Al", "As", "As", "As", "As", "As", "In", "In", "In", "In", "Al", "Al", "As", "As", "Al", "Al", "As", "In", "As", "As", "As", "As", "In", "As", "Zr", "In", "Zr", "Zr", "Zr", "Zr", "Zr", "Zr", "Zr", "Zr", "Zr", "Si", "Si", "Si", "Si", "Si", "Si", "Si", "Si", "Si", "Si", "Si", "Si", "Zr", "Zr", "Zr", "Zr", "Zr", "Zr", "Zr", "Zr", "Zr", "Zr", "Zr", "Zr", "Si", "Si", "Si", "Si", "Si", "Si", "Si", "Si", "Si", "Si", "Si", "Si", "Zr", "Zr", "Zr", "Zr", "Zr", "Zr", "Zr", "Zr", "Zr"], "cartesian_positions_angstrom": [[3.437, 2.178, -18.466], [3.402, 10.023, -18.457], [3.407, 6.112, -18.449], [5.3, 0.199, -18.336], [5.282, 8.074, -18.322], [5.317, 4.142, -18.313], [0.686, 2.183, -18.051], [0.669, 6.107, -17.998], [0.664, 10.03, -17.992], [1.972, 0.194, -17.249], [1.955, 4.168, -17.207], [1.962, 8.057, -17.188], [5.674, 10.062, -16.894], [5.655, 6.097, -16.823], [5.704, 2.152, -16.767], [7.536, 8.039, -16.735], [7.577, 0.23, -16.69], [7.564, 4.146, -16.647], [4.192, 4.084, -15.73], [4.166, 0.208, -15.733], [4.192, 8.1, -15.658], [1.568, 10.079, -15.399], [1.489, 6.096, -15.349], [1.47, 2.16, -15.209], [6.37, 6.173, -14.163], [6.638, 2.21, -14.153], [8.0, 11.462, -13.94], [6.496, 9.284, -13.994], [3.712, 5.888, -13.799], [8.272, 4.38, -13.634], [3.834, 10.348, -13.596], [3.7, 2.458, -13.281], [1.897, 8.276, -13.233], [8.281, 0.263, -11.559], [6.358, 7.343, -11.599], [6.066, 1.391, -11.558], [8.281, 5.759, -11.404], [4.114, 11.594, -11.385], [2.199, 1.36, -11.407], [4.188, 6.09, -11.339], [1.997, 7.143, -10.982], [8.309, 10.597, -9.48], [4.2, 4.57, -9.387], [8.265, 4.433, -9.346], [4.189, 10.364, -9.287], [6.331, 8.865, -9.389], [6.175, 2.867, -9.379], [2.125, 2.965, -9.335], [2.001, 8.96, -9.144], [8.302, 5.856, -7.284], [8.302, 11.817, -7.282], [4.177, 5.904, -7.281], [4.164, 11.792, -7.252], [6.266, 7.254, -7.314], [2.088, 1.34, -7.278], [6.221, 1.335, -7.268], [2.063, 7.211, -7.216], [8.311, 10.455, -5.194], [8.311, 4.554, -5.194], [4.156, 10.455, -5.194], [4.156, 4.554, -5.194], [6.233, 8.852, -5.194], [6.233, 2.951, -5.194], [2.078, 8.852, -5.194], [2.078, 2.951, -5.194], [8.311, 0.0, -3.117], [6.233, 7.249, -3.117], [8.311, 5.901, -3.117], [6.233, 1.348, -3.117], [4.156, 0.0, -3.117], [2.078, 7.249, -3.117], [4.156, 5.901, -3.117], [2.078, 1.348, -3.117], [8.311, 10.455, -1.039], [8.311, 4.554, -1.039], [4.156, 10.455, -1.039], [4.156, 4.554, -1.039], [6.233, 8.852, -1.039], [6.233, 2.951, -1.039], [2.078, 8.852, -1.039], [2.078, 2.951, -1.039], [8.311, 0.0, 1.039], [6.233, 7.249, 1.039], [8.311, 5.901, 1.039], [6.233, 1.348, 1.039], [4.156, 0.0, 1.039], [2.078, 7.249, 1.039], [4.156, 5.901, 1.039], [2.078, 1.348, 1.039], [8.311, 10.455, 3.117], [8.311, 4.554, 3.117], [4.156, 10.455, 3.117], [4.156, 4.554, 3.117], [6.233, 8.852, 3.117], [6.233, 2.951, 3.117], [2.078, 8.852, 3.117], [2.078, 2.951, 3.117], [8.311, 0.0, 5.194], [6.233, 7.249, 5.194], [8.311, 5.901, 5.194], [6.233, 1.348, 5.194], [4.156, 0.0, 5.194], [2.078, 7.249, 5.194], [4.156, 5.901, 5.194], [2.078, 1.348, 5.194], [4.051, 10.279, 7.164], [0.04, 10.526, 7.218], [0.1, 4.425, 7.214], [4.189, 4.559, 7.267], [6.248, 2.957, 7.233], [6.276, 8.905, 7.254], [2.215, 2.857, 7.335], [1.941, 8.697, 7.477], [0.197, 0.297, 9.106], [3.993, 11.619, 9.175], [6.126, 1.112, 9.212], [6.434, 7.133, 9.22], [4.334, 5.829, 9.358], [8.264, 5.374, 9.443], [2.311, 1.565, 9.624], [1.166, 8.562, 10.303], [2.117, 5.858, 10.534], [3.99, 9.741, 11.12], [8.332, 3.565, 11.184], [0.38, 11.31, 11.381], [5.652, 2.486, 11.456], [4.982, 4.992, 11.562], [6.08, 11.371, 11.646], [6.086, 7.964, 11.694], [2.623, 3.678, 12.386], [2.691, 11.535, 12.667], [2.74, 7.536, 12.68], [8.248, 5.531, 13.065], [8.245, 1.699, 13.108], [0.042, 9.381, 13.148], [4.983, 9.5, 14.078], [4.996, 5.646, 14.141], [5.001, 1.544, 14.171], [6.886, 11.413, 14.266], [6.816, 3.618, 14.348], [6.89, 7.508, 14.364], [2.254, 1.692, 14.457], [2.241, 5.534, 14.485], [2.27, 9.521, 14.554], [3.545, 3.608, 15.262], [3.524, 11.456, 15.364], [3.541, 7.557, 15.376], [7.235, 1.637, 15.76], [7.25, 9.493, 15.762], [7.248, 5.555, 15.78], [0.818, 3.601, 15.823], [0.823, 11.483, 15.829], [0.84, 7.516, 15.838], [5.738, 3.603, 16.935], [5.761, 7.53, 16.936], [5.758, 11.464, 16.908], [3.109, 5.551, 17.258], [3.108, 9.506, 17.294], [3.1, 1.653, 17.259], [8.058, 5.566, 18.395], [8.063, 9.498, 18.392], [8.053, 1.636, 18.385], [1.629, 3.601, 18.478], [1.639, 7.528, 18.489], [1.631, 11.476, 18.483], [5.317, 5.571, 18.852], [5.326, 9.502, 18.85], [5.313, 1.624, 18.838], [6.614, 3.602, 19.634], [6.62, 7.534, 19.643], [6.618, 11.465, 19.626], [2.017, 5.566, 19.964], [2.012, 9.501, 19.973], [2.012, 1.631, 19.96], [3.887, 3.599, 20.089], [3.891, 7.535, 20.104], [3.888, 11.465, 20.094], [0.536, 3.594, 21.156], [0.538, 7.539, 21.167], [0.534, 11.467, 21.162], [6.177, 5.564, 21.566], [6.176, 9.508, 21.572], [6.174, 1.631, 21.549]]}, "structure_relaxed_in_r2scan": {"lattice_angstrom": [[8.311, 0.0, 0.0], [0.0, 11.803, 0.0], [-0.521, 3.382, 41.116]], "species": ["Zr", "Zr", "Zr", "Si", "Si", "Si", "Si", "Si", "Si", "Si", "Si", "Si", "Si", "Si", "Si", "Zr", "Zr", "Zr", "Zr", "Zr", "Zr", "Zr", "Zr", "In", "Zr", "Zr", "As", "In", "As", "As", "As", "In", "In", "Al", "As", "As", "Al", "Al", "As", "Al", "As", "As", "As", "As", "As", "In", "In", "In", "In", "Al", "Al", "Al", "Al", "As", "As", "As", "As", "As", "As", "As", "As", "In", "In", "In", "In", "Al", "As", "Al", "As", "Al", "As", "Al", "As", "As", "As", "As", "As", "In", "In", "In", "In", "Al", "As", "Al", "As", "Al", "As", "Al", "As", "As", "As", "As", "As", "In", "In", "In", "In", "Al", "As", "Al", "As", "Al", "As", "Al", "As", "As", "As", "As", "As", "In", "In", "In", "In", "Al", "Al", "As", "As", "Al", "Al", "As", "In", "As", "As", "As", "As", "In", "As", "Zr", "In", "Zr", "Zr", "Zr", "Zr", "Zr", "Zr", "Zr", "Zr", "Zr", "Si", "Si", "Si", "Si", "Si", "Si", "Si", "Si", "Si", "Si", "Si", "Si", "Zr", "Zr", "Zr", "Zr", "Zr", "Zr", "Zr", "Zr", "Zr", "Zr", "Zr", "Zr", "Si", "Si", "Si", "Si", "Si", "Si", "Si", "Si", "Si", "Si", "Si", "Si", "Zr", "Zr", "Zr", "Zr", "Zr", "Zr", "Zr", "Zr", "Zr"], "cartesian_positions_angstrom": [[3.433, 2.183, -18.469], [3.393, 10.037, -18.488], [3.4, 6.129, -18.466], [5.293, 0.216, -18.347], [5.268, 8.089, -18.335], [5.307, 4.149, -18.318], [0.664, 2.196, -18.067], [0.655, 6.132, -17.992], [0.655, 10.043, -17.996], [1.982, 0.219, -17.249], [1.976, 4.168, -17.2], [1.973, 8.073, -17.203], [5.658, 10.075, -16.896], [5.658, 6.119, -16.86], [5.696, 2.18, -16.792], [7.529, 8.078, -16.727], [7.575, 0.246, -16.708], [7.554, 4.171, -16.664], [4.194, 4.125, -15.715], [4.169, 0.226, -15.704], [4.204, 8.099, -15.649], [1.559, 10.076, -15.425], [1.482, 6.122, -15.347], [1.44, 2.179, -15.226], [6.364, 6.155, -14.217], [6.621, 2.189, -14.168], [7.963, 11.412, -13.922], [6.512, 9.198, -13.918], [3.712, 5.959, -13.792], [8.263, 4.369, -13.601], [3.852, 10.347, -13.579], [3.722, 2.384, -13.368], [1.834, 8.359, -13.217], [8.288, 0.244, -11.569], [6.356, 7.348, -11.566], [6.086, 1.375, -11.524], [8.262, 5.756, -11.405], [4.131, 11.596, -11.387], [2.211, 1.355, -11.441], [4.174, 6.139, -11.364], [1.97, 7.14, -10.996], [8.31, 10.6, -9.458], [4.2, 4.591, -9.405], [8.278, 4.43, -9.338], [4.19, 10.36, -9.279], [6.336, 8.868, -9.37], [6.172, 2.883, -9.386], [2.144, 2.961, -9.374], [1.998, 8.954, -9.16], [8.308, 5.858, -7.29], [8.31, 11.831, -7.285], [4.175, 5.906, -7.292], [4.167, 11.796, -7.26], [6.267, 7.252, -7.302], [2.097, 1.358, -7.285], [6.223, 1.348, -7.267], [2.066, 7.218, -7.213], [8.311, 10.455, -5.194], [8.311, 4.554, -5.194], [4.156, 10.455, -5.194], [4.156, 4.554, -5.194], [6.233, 8.852, -5.194], [6.233, 2.951, -5.194], [2.078, 8.852, -5.194], [2.078, 2.951, -5.194], [8.311, 0.0, -3.117], [6.233, 7.249, -3.117], [8.311, 5.901, -3.117], [6.233, 1.348, -3.117], [4.156, 0.0, -3.117], [2.078, 7.249, -3.117], [4.156, 5.901, -3.117], [2.078, 1.348, -3.117], [8.311, 10.455, -1.039], [8.311, 4.554, -1.039], [4.156, 10.455, -1.039], [4.156, 4.554, -1.039], [6.233, 8.852, -1.039], [6.233, 2.951, -1.039], [2.078, 8.852, -1.039], [2.078, 2.951, -1.039], [8.311, 0.0, 1.039], [6.233, 7.249, 1.039], [8.311, 5.901, 1.039], [6.233, 1.348, 1.039], [4.156, 0.0, 1.039], [2.078, 7.249, 1.039], [4.156, 5.901, 1.039], [2.078, 1.348, 1.039], [8.311, 10.455, 3.117], [8.311, 4.554, 3.117], [4.156, 10.455, 3.117], [4.156, 4.554, 3.117], [6.233, 8.852, 3.117], [6.233, 2.951, 3.117], [2.078, 8.852, 3.117], [2.078, 2.951, 3.117], [8.311, 0.0, 5.194], [6.233, 7.249, 5.194], [8.311, 5.901, 5.194], [6.233, 1.348, 5.194], [4.156, 0.0, 5.194], [2.078, 7.249, 5.194], [4.156, 5.901, 5.194], [2.078, 1.348, 5.194], [4.06, 10.269, 7.139], [0.02, 10.516, 7.223], [0.074, 4.431, 7.203], [4.16, 4.569, 7.255], [6.217, 2.965, 7.231], [6.275, 8.881, 7.285], [2.189, 2.867, 7.322], [1.939, 8.705, 7.478], [0.167, 0.318, 9.095], [3.985, 11.627, 9.137], [6.098, 1.136, 9.205], [6.397, 7.084, 9.257], [4.299, 5.791, 9.379], [8.238, 5.357, 9.448], [2.294, 1.563, 9.571], [1.18, 8.579, 10.305], [2.088, 5.844, 10.546], [3.972, 9.768, 11.092], [8.29, 3.565, 11.184], [0.437, 11.305, 11.338], [5.645, 2.469, 11.498], [4.891, 4.97, 11.588], [6.102, 11.371, 11.654], [6.087, 8.081, 11.666], [2.596, 3.67, 12.47], [2.697, 11.474, 12.756], [2.683, 7.573, 12.728], [8.299, 5.58, 13.059], [8.246, 1.658, 13.103], [0.021, 9.434, 13.162], [4.98, 9.507, 14.123], [4.999, 5.623, 14.164], [5.006, 1.571, 14.211], [6.866, 11.438, 14.303], [6.84, 3.635, 14.305], [6.889, 7.513, 14.341], [2.237, 1.675, 14.486], [2.233, 5.558, 14.539], [2.244, 9.515, 14.598], [3.537, 3.605, 15.308], [3.542, 11.459, 15.405], [3.552, 7.56, 15.394], [7.257, 1.637, 15.77], [7.258, 9.493, 15.783], [7.278, 5.558, 15.784], [0.82, 3.597, 15.838], [0.824, 11.469, 15.857], [0.838, 7.523, 15.866], [5.762, 3.605, 16.942], [5.773, 7.52, 16.954], [5.762, 11.466, 16.945], [3.125, 5.562, 17.278], [3.131, 9.497, 17.321], [3.114, 1.648, 17.282], [8.091, 5.566, 18.419], [8.094, 9.498, 18.422], [8.083, 1.636, 18.397], [1.651, 3.602, 18.493], [1.659, 7.528, 18.511], [1.655, 11.476, 18.504], [5.334, 5.567, 18.856], [5.347, 9.497, 18.867], [5.332, 1.633, 18.848], [6.651, 3.6, 19.653], [6.658, 7.533, 19.673], [6.654, 11.47, 19.66], [2.048, 5.565, 20.003], [2.049, 9.502, 20.006], [2.042, 1.632, 19.98], [3.915, 3.599, 20.112], [3.921, 7.53, 20.138], [3.915, 11.468, 20.118], [0.566, 3.586, 21.189], [0.569, 7.538, 21.203], [0.564, 11.47, 21.195], [6.229, 5.565, 21.573], [6.233, 9.505, 21.592], [6.23, 1.634, 21.564]]}}], "notes_on_the_results": {"notes": ["in cells 1 and 2 the two interfaces together are rich in the semiconductor's anions, as the search could choose among a face's endings and add atoms; a real contact with fewer to draw on could have another barrier", "in 1 of its 3 cells the two crystals have mixed, so the interface isn't abrupt: the barrier there is that of the mixed layer found, and not of the contact's own crystal and face, and the interface energy includes the heat of that reaction, as far as this thin cell and short search let it go", "the search could add or remove atoms at the chemical potentials given, as if from a reservoir, and the interface energy includes what that gained; had the two crystals been their only source, with pure elements left over or the alloy's proportions shifted, the same cells would give 1.63 J/m², or less if those elements reacted in turn"]}, "run_times": ["structure search with the learned potential PET-MAD, 3 runs (119 to 183 atoms): 612 to 1,115 s each on 16 vCPUs (AMD EPYC).", "r²SCAN relaxation in our DFT code, 3 runs (119 to 183 atoms): 110 to 551 s each on 16 vCPUs (AMD EPYC, Intel Xeon).", "r²SCAN single point in our DFT code (139 atoms): 1,192 s on 16 vCPUs (AMD EPYC).", "r²SCAN single point in our DFT code (119 atoms): 183 s on 16 vCPUs (AMD EPYC).", "r²SCAN single point in our DFT code (183 atoms): 115 s on 60 vCPUs (Intel Xeon)."]}